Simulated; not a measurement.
{"formula": "Rb2CdHf3O8", "space_group": "R3m", "property": "relaxed structure and formation energy", "method": {"name": "r²SCAN", "program": "dft", "known_error": "On oxides and halides in our tests, it missed measured formation enthalpies by 0.07 eV per atom and volumes by 1% on average. Its competing phases and elements may have used any of our builds. Put on one zero, their energies agreed within 0.13 meV per atom in nine of ten, but about one magnetic run in fifty ended in another state."}, "notes": ["A learned potential took the relaxation's first steps, and DFT finished it. No distortion of lower symmetry was looked for, except any that an order of spins or orbitals brings, so the crystal may be unstable against one.", "The values with spin–orbit coupling rest on a further run, with no atom moved. All the others leave it out.", "The hull is built from a list of measured and predicted phases of these elements, in the same method. Most of those were relaxed by a learned potential and then loosely by DFT, which in a few left the potential's cell as it was.", "In our tests the cohesive energies of 22 transition metals missed by 0.4 eV per atom on average, and a compound carries its elements' errors in proportion.", "A label such as Rb1 counts that element's sites, in the structure's order.", "The formation energy is relative to bcc Rb, hcp Cd, hcp Hf and O₂ molecules.", "Our list of phases has no other structure of this formula, so none was compared.", "The gap in r²SCAN is typically 20 to 30% too narrow, by our tests."], "values": {"formation_energy_eV_per_atom": -2.916, "energy_above_hull_meV_per_atom": 69, "cohesive_energy_eV_per_atom": 6.09, "band_gap_eV": 3.87, "gap_is_direct": false, "least_direct_gap_eV": 4.17, "density_g_per_cm3": 6.31, "volume_Å3_per_atom": 17.8, "magnetic_order": "none", "formation_energy_with_spin_orbit_eV_per_atom": -2.913, "band_gap_with_spin_orbit_eV": 3.86, "least_direct_gap_with_spin_orbit_eV": 4.16, "dimensions_of_bonding": 3, "is_polar": true, "nearest_neighbours_Å": {"Hf–O": 2.08, "Cd–O": 2.19, "Rb–O": 2.78}, "neighbours": {"Rb1": "6 O (3 at 2.83 and 3 at 2.97 Å)", "Rb2": "4 O (1 at 2.78 and 3 at 2.81 Å) [RbO₄, with angles of 76 and 135°]", "Cd": "6 O (3 at 2.19 and 3 at 2.49 Å) [CdO₆ octahedron, uneven bonds, angles 78 to 112°]", "Hf": "6 O at 2.08 to 2.16 Å [HfO₆ octahedron, angles 79 to 101°]", "O1": "3 Hf at 2.16 Å and 1 Rb at 2.78 Å", "O2": "3 Hf at 2.14 Å", "O3": "2 Hf at 2.08 Å (103° apart), 1 Cd at 2.49 Å and 2 Rb at 2.81 and 2.97 Å", "O4": "2 Hf at 2.10 Å, 1 Cd at 2.19 Å and 1 Rb at 2.83 Å"}, "shortest_distances_of_other_pairs_Å": {"Hf–Hf": 3.24, "Cd–Hf": 3.29, "Rb–Cd": 3.45, "Rb–Rb": 3.78, "Rb–Hf": 3.88}, "lowest_mixture_of_other_formulas": [{"formula": "Rb2Hf3O7", "space_group": "Pnma", "share_of_atoms": 0.857, "formation_energy_eV_per_atom": -3.273, "structure_is_by_analogy": true}, {"formula": "CdO", "space_group": "Fm-3m", "share_of_atoms": 0.143, "formation_energy_eV_per_atom": -1.257, "structure_is_from": "the Materials Project"}], "energy_above_that_mixture_meV_per_atom": 69}, "structure": {"cell": {"a": 6.499, "c": 20.436}, "sites": [["Rb", "3a", 0, 0, 0], ["Rb", "3a", 0, 0, 0.3542], ["Cd", "3a", 0, 0, 0.5233], ["Hf", "9b", 0.1664, 0.8336, 0.8329], ["O", "3a", 0, 0, 0.2183], ["O", "3a", 0, 0, 0.7821], ["O", "9b", 0.1557, 0.8443, 0.1172], ["O", "9b", 0.1858, 0.8142, 0.5544]], "relaxed_in": "r²SCAN", "before_relaxation": {"source": "a calculated one from the Alexandria database", "space_group": "R3m", "cell": {"a": 6.539, "c": 20.612}, "sites": [["Rb", "3a", 0, 0, 0], ["Rb", "3a", 0, 0, 0.3552], ["Cd", "3a", 0, 0, 0.5262], ["Hf", "9b", 0.1666, 0.8334, 0.8329], ["O", "3a", 0, 0, 0.2184], ["O", "3a", 0, 0, 0.7826], ["O", "9b", 0.1545, 0.8455, 0.1173], ["O", "9b", 0.187, 0.813, 0.5545]]}}, "notes_on_the_results": {"notes": ["Through its 6 O, Cd shares edges with 6 Hf. Through its 6 O, Hf shares edges with 2 Cd and 4 Hf. That count leaves out Rb.", "No moments survive from a start with parallel spins.", "The band gap is indirect, from the zone-boundary point k = (0.5, 0, 0.5) to Γ. The least direct gap lies at Γ. Here k is in the reciprocal axes of the conventional cell."]}, "run_times": {"relaxation_and_ground_state": ["The learned potential PET-MAD, first guess at the structure, which DFT may not use (14 atoms): 9 s on 4 vCPUs (AMD EPYC).", "r²SCAN single point, 3 runs (14 atoms): from 9 s (25 k-points) to 27 s (196 k-points) on 4 vCPUs (Intel Xeon), summing to 58 s.", "r²SCAN relaxation (14 atoms, 50 k-points, 5 steps): 24 s on 4 vCPUs (Intel Xeon).", "r²SCAN single point with band energies, 3 runs (14 atoms, 50 k-points): from 22 s (bands at 11 k-points) to 33 s (bands at 49 k-points) on 4 vCPUs (Intel Xeon), summing to 78 s.", "r²SCAN+SOC single point with band energies (14 atoms, 25 k-points, bands at 9 k-points): 12 s on 16 vCPUs (Intel Xeon).", "Together these used 14 vCPU-minutes."]}}